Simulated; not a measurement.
{"formula": "CuZnF4", "space_group": "C2/c", "property": "relaxed structure and formation energy", "method": {"name": "r²SCAN", "program": "dft", "known_error": "On oxides and halides in our tests, it missed measured formation enthalpies by 0.07 eV per atom and volumes by 1% on average. Its competing phases and elements may have used any of our builds. Put on one zero, their energies agreed within 0.13 meV per atom in nine of ten, but about one magnetic run in fifty ended in another state."}, "notes": ["A learned potential took the relaxation's first steps, and DFT finished it. No distortion of lower symmetry was looked for, except any that an order of spins or orbitals brings, so the crystal may be unstable against one.", "The hull is built from a list of measured and predicted phases of these elements, in the same method. Most of those were relaxed by a learned potential and then loosely by DFT, which in a few left the potential's cell as it was.", "In our tests the cohesive energies of 22 transition metals missed by 0.4 eV per atom on average, and a compound carries its elements' errors in proportion.", "A label such as F1 counts that element's sites, in the structure's order.", "The formation energy is relative to fcc Cu, hcp Zn and F₂ molecules.", "The relaxed crystal is itself among the listed phases, one from the Materials Project.", "Its gap is called direct or indirect in the zone of the magnetic cell, which is twice as large as the crystal's primitive cell and folds its bands.", "r²SCAN can choose the wrong magnetic order, or give one to a crystal that really has none."], "caution": "Some of these results are doubtful; see the notes after them.", "values": {"formation_energy_eV_per_atom": -2.178, "energy_above_hull_meV_per_atom": 34, "cohesive_energy_eV_per_atom": 3.66, "band_gap_eV": 2.06, "gap_is_direct": false, "least_direct_gap_eV": 2.1, "density_g_per_cm3": 4.99, "volume_Å3_per_atom": 11.36, "magnetic_order": "antiferromagnetic", "kind_of_order_is_decided_in_this_method": true, "net_moment_μB_per_formula_unit": 0.0, "dimensions_of_bonding": 3, "is_polar": false, "nearest_neighbours_Å": {"Cu–F": 1.9, "Zn–F": 1.95}, "neighbours": {"Cu": "6 F (4 at 1.90 and 2 at 2.60 Å) [CuF₄ square, angles 86 to 94°; 2 more F at 2.85 Å]", "Zn": "6 F (2 at 1.95, 2 at 2.03 and 2 at 2.15 Å) [ZnF₆ octahedron, uneven bonds, angles 77 to 116°]", "F1": "1 Cu at 1.90 Å and 2 Zn at 2.03 and 2.15 Å", "F2": "2 Cu at 1.90 and 2.60 Å and 1 Zn at 1.95 Å"}, "shortest_distances_of_other_pairs_Å": {"Zn–Zn": 3.28, "Cu–Zn": 3.4, "Cu–Cu": 3.7}, "lowest_mixture_of_other_formulas": [{"formula": "CuF2", "space_group": "P2_1/c", "share_of_atoms": 0.5, "formation_energy_eV_per_atom": -1.833, "structure_is_from": "the Materials Project"}, {"formula": "ZnF2", "space_group": "P4_2/mnm", "share_of_atoms": 0.5, "formation_energy_eV_per_atom": -2.591, "structure_is_from": "the Materials Project"}], "energy_above_that_mixture_meV_per_atom": 34}, "structure": {"cell": {"a": 10.888, "b": 5.546, "c": 4.901, "beta": 112.82}, "sites": [["Cu", "4c", 0.25, 0.25, 0], ["Zn", "4e", 0, 0.1966, 0.25], ["F", "8f", 0.108, 0.1059, 0.6784], ["F", "8f", 0.1349, 0.3818, 0.1707]], "relaxed_in": "r²SCAN", "before_relaxation": {"source": "a calculated one from the Alexandria database", "space_group": "C2/c", "cell": {"a": 10.996, "b": 5.809, "c": 4.985, "beta": 112.69}, "sites": [["Cu", "4c", 0.25, 0.25, 0], ["Zn", "4e", 0, 0.1879, 0.25], ["F", "8f", 0.1088, 0.1062, 0.6806], ["F", "8f", 0.1335, 0.3715, 0.1686]]}}, "notes_on_the_results": {"notes": ["Through its 6 F, Cu shares corners with 4 Cu (Cu–F–Cu 109°) and 8 Zn. Through its 6 F, Zn shares edges with 2 Zn, and corners with 8 Cu.", "Learned potentials relaxed some other structures of this formula and put them higher, and DFT didn't calculate them, so one may still be lower. The nearest are in space groups Ibam and I4/mcm, and are estimated to lie about 15 and 25 meV per atom higher.", "Without a U, the gap in r²SCAN of a compound with moments on an open d shell can be several times too narrow."]}, "run_times": {"relaxation_and_ground_state": ["The learned potential PET-MAD, first guess at the structure, which DFT may not use (12 atoms): 12 s on 4 vCPUs (AMD EPYC).", "r²SCAN single point, 9 runs: from 7 s (12 atoms, 72 k-points, light settings) to 29 s (24 atoms, 32 k-points, spin-polarised, light settings) on 4 vCPUs (AMD EPYC), summing to 2.5 min.", "r²SCAN single point, 4 runs (spin-polarised): from 10 s (24 atoms, 32 k-points, light settings) to 16 s (24 atoms, 150 k-points) on 16 vCPUs (AMD EPYC), summing to 52 s.", "r²SCAN relaxation (12 atoms, 72 k-points, spin-polarised, 5 steps): 7 s on 16 vCPUs (AMD EPYC).", "r²SCAN single point with band energies, 2 runs (24 atoms, 150 k-points, spin-polarised): 19 s (bands at 16 k-points) and 36 s (bands at 94 k-points) on 16 vCPUs (AMD EPYC).", "Together these used 41 vCPU-minutes."]}}